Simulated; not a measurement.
{"formula": "Ra2MgF6", "space_group": "I4/mmm", "property": "band gap", "method": {"name": "HSE06, without phonons or spin–orbit coupling, but for the values that name the coupling", "program": "dft"}, "notes": ["HSE06's band edges were sought on its k-mesh, at points where the ground state's bands lie at or near their edges, and where its own levels pointed to a narrower gap. So a place that symmetry doesn't fix is usually taken from those bands, and is only rough.", "The change that spin–orbit coupling makes to the gap is from HSE06 made self-consistent with it.", "Coordinates of k are in the reciprocal axes of the conventional cell.", "The remaining notes are on the crystal's structure and ground state.", "Nearly all the compounds of Ra from which the hull is built are copies of like elements' compounds, so a missing competing phase is likelier than usual."], "values": {"band_gap_eV": 8.52, "gap_type": "indirect, but nearly direct", "valence_top_at": "near k = (0.22, 0.22, 0)", "conduction_bottom_at": "Γ", "least_direct_gap_eV": 8.54, "least_direct_gap_at": "Γ", "band_gap_with_spin_orbit_eV": 8.4, "gap_type_with_spin_orbit": "direct, or nearly so", "least_direct_gap_with_spin_orbit_eV": 8.4}, "structure": {"cell": {"a": 4.111, "c": 16.788}, "sites": [["Ra", "4e", 0, 0, 0.3517], ["Mg", "2a", 0, 0, 0], ["F", "4c", 0, 0.5, 0], ["F", "4d", 0, 0.5, 0.25], ["F", "4e", 0, 0, 0.1145]], "relaxed_in": "r²SCAN", "starting_structure": "a guess, made by putting other elements into another crystal's structure, with its cell estimated from like compounds, by learned potentials and a fit to DFT's volumes"}, "ground_state": {"method": "r²SCAN", "program": "dft", "energy_above_hull_meV_per_atom": 0, "band_gap_eV": 7.37, "band_gap_with_spin_orbit_eV": 7.29, "magnetic_order": "none"}, "notes_on_the_results": {"on_the_method": {"known_error": "In our tests on 19 halides to which it gave over 6 eV, HSE06 was 2 eV narrower than the measured gap on average."}}, "run_times": {"this_property": ["HSE06 single point with band energies, 2 runs (9 atoms): 5 s (25 k-points, bands at 1 k-point) and 27 s (75 k-points, bands at 5 k-points) on 16 vCPUs.", "HSE06+SOC single point with band energies (9 atoms, 25 k-points, bands at 1 k-point): 86 s on 32 vCPUs (Intel Xeon).", "Together these used 54 vCPU-minutes."]}}